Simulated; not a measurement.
{"formula": "BaPr2PdO5", "space_group": "P4/mbm", "property": "electric field gradients and quadrupole couplings", "method": {"name": "r²SCAN", "program": "our DFT code", "known_error": "In our tests on 74 crystals, 83 quadrupole couplings of various elements lay typically 10% from the measured ones, and within 25% four times in five, though small ones can be far off."}, "notes": ["The gradients are for atoms at rest. Vzz is the tensor's principal value of largest size. A coupling is the size of eQVzz/h, for the isotope's tabulated quadrupole moment Q (Stone, IAEA, INDC(NDS)-0833, 2021). A site's number counts its element's sites in the structure's order.", "Any hyperfine field from the 4f moments of Pr is left out.", "The remaining notes are on the crystal's structure and ground state.", "Pr is calculated as trivalent, with its 4f electrons held in the core, so their moment and levels are left out. Its PAW file is pslibrary's, regenerated with an added f projector that was set by agreement with VASP.", "Pr's filled 4f level can really lie above the anions' bands, and narrow the gap greatly.", "The gap in r²SCAN is usually too narrow, unless a real 4f level lies inside it."], "structure": {"cell": {"a": 6.822, "c": 5.936}, "sites": [["Ba", "2a", 0, 0, 0], ["Pr", "4h", 0.1724, 0.6724, 0.5], ["Pd", "2d", 0, 0.5, 0], ["O", "2b", 0, 0, 0.5], ["O", "8k", 0.3596, 0.8596, 0.2481]], "relaxed_in": "r²SCAN", "starting_structure": "a measured one from the Crystallography Open Database"}, "values": {"sites": {"Ba": {"Vzz_1e21_V_per_m2": -6.08, "asymmetry": 0.0, "isotope": "137Ba", "quadrupole_coupling_size_MHz": 34.7, "highest_NQR_line_MHz": 17.4}, "Pr": {"Vzz_1e21_V_per_m2": null}, "Pd": {"Vzz_1e21_V_per_m2": null}, "O1": {"Vzz_1e21_V_per_m2": -0.21, "asymmetry": 0.0, "Vzz_axis": "along c", "isotope": "17O", "quadrupole_coupling_size_MHz": 0.128, "highest_NQR_line_MHz": 0.038}, "O2": {"Vzz_1e21_V_per_m2": 7.18, "asymmetry": 0.01, "Vzz_axis": "towards a neighbouring Pd", "isotope": "17O", "quadrupole_coupling_size_MHz": 4.44, "highest_NQR_line_MHz": 1.33}}}, "ground_state": {"method": "r²SCAN", "program": "our DFT code", "energy_above_hull_meV_per_atom": 0, "magnetic_order_without_4f_moments": "none"}, "notes_on_the_results": {"notes": ["In 10²¹ V/m², Vzz comes out as +8.5 (asymmetry 0.28) at Pr. That isn't given as a value, since the 4f electrons are frozen as a round shell, which leaves out their own gradient.", "In 10²¹ V/m², Vzz comes out as +3.08 (asymmetry 0.46) at Pd. That isn't given as a value, since it's what is left of large parts that cancel, on which our codes have disagreed.", "By Löwdin's projections, O1's p orbital along the axis of Vzz holds 1.69 electrons, and the two across it 1.66 each on average; O2's p orbital along the axis of Vzz holds 1.54 electrons, and the two across it 1.72 each on average. These counts move charge from anions to cations, so they compare only between sites with like neighbours, and to about 0.03 electron. In our tests an imbalance of under 0.2 electron followed the gradient poorly."]}, "run_times": {"this_property": ["Our DFT code, r²SCAN single point with electric field gradients (18 atoms, 128 k-points): 16 s on 4 vCPUs (AMD EPYC).", "Our DFT code, r²SCAN single point (18 atoms, 128 k-points): 24 s on 4 vCPUs (AMD EPYC).", "Together these used 2.7 vCPU-minutes."]}}